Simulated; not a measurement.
{"formula": "K4AuICl2", "space_group": "P2/m", "property": "orbital make-up of the electronic states", "method": {"name": "r²SCAN+rVV10, with Löwdin's projections of the states", "program": "our DFT code", "known_error": "In our tests on 61 crystals, our DFT code and VASP agreed within 0.05 eV on a centre and 1 point on a share nine times in ten, but another choice of orbitals often changes a share by 10 to 60% of itself, and typically moves a centre by 0.1 eV, or by 0.3 for an early metal's d and 0.7 for a metal's p."}, "notes": ["Our DFT code projects the states on free atoms' orbitals, made orthogonal by Löwdin's method, and our own script averages over energy, so counts and shares are approximate.", "A shell's centre is the mean energy of the middle 80% of its filled states, over all its element's atoms, and its marks are the means around their 10% and 90% points. Its count includes its share of the bonds, so a formally empty shell has one too.", "Energies are from the valence-band top, and states are counted down to −12 eV, or −17 for K 3p, I 5p and Cl 3p. A shell may have gaps between its marks, so its centre is a mean and needn't be a level. Weight in a distant band can pull a mark far out, and the centre too.", "The shares of the highest filled and the lowest empty state are means over any states that are degenerate with them. Those within 0.3 eV can differ, since a flatter band nearby can outweigh that state.", "These states are calculated without spin–orbit coupling, which would split Au 5d and I 5p.", "The remaining notes are on the crystal's structure and ground state.", "In our tests on compounds of Rh, Ir, Pd, Pt or Au with oxygen or a halogen, the gap in r²SCAN+rVV10 was typically 30 to 50% narrower than HSE06's, which may itself be too wide.", "With spin–orbit coupling a gap in r²SCAN+rVV10 is usually too narrow, so it needn't be nearer the real one than the gap without."], "caution": "Some of these results are doubtful; see the notes after them.", "values": {"filled_shells": {"K 3p": {"electrons_per_atom": 6.0, "centre_eV": -12.72, "lower_mark_eV": -12.8, "upper_mark_eV": -12.6}, "Au 5d": {"electrons_per_atom": 9.9, "centre_eV": -1.14, "lower_mark_eV": -1.3, "upper_mark_eV": -1.0}, "I 5p": {"electrons_per_atom": 5.7, "centre_eV": -1.23, "lower_mark_eV": -1.7, "upper_mark_eV": -0.7}, "Cl 3p": {"electrons_per_atom": 5.8, "centre_eV": -2.3, "lower_mark_eV": -2.6, "upper_mark_eV": -2.0}}, "shares_within_0.3_eV_of_the_valence_band_top_percent": {"I 5p": 14, "Au 5d": 4, "Cl 3p": 1, "the rest": 80}, "shares_within_0.3_eV_of_the_conduction_band_bottom_percent": {"I 5p": 2, "Cl 3p": 1, "the rest": 97}, "shares_of_the_highest_filled_state_percent": {"I 5p": 6, "Au 5d": 4, "Cl 3p": 1, "the rest": 89}, "shares_of_the_lowest_empty_state_percent": {"Cl 3p": 2, "the rest": 98}}, "structure": {"cell": {"a": 7.924, "b": 4.581, "c": 8.078, "beta": 109.14}, "sites": [["K", "2m", 0.2351, 0, 0.7235], ["K", "2n", 0.2511, 0.5, 0.2713], ["Au", "1a", 0, 0, 0], ["I", "1e", 0.5, 0.5, 0], ["Cl", "1f", 0, 0.5, 0.5], ["Cl", "1g", 0.5, 0, 0.5]], "relaxed_in": "r²SCAN+rVV10", "starting_structure": "a calculated one from the Alexandria database"}, "ground_state": {"method": "r²SCAN+rVV10", "program": "our DFT code", "energy_above_hull_meV_per_atom": 51, "magnetic_order": "none"}, "notes_on_the_results": {"notes": ["The highest energy at which K 3p holds most of the states is −12.57 eV, and the next band begins 1.30 eV above that.", "The rest of the states lies in shells that aren't named, such as most elements' outer s, or in no orbital, as between the atoms. At the valence-band top and conduction-band bottom it is so large that the named shells are a poor description. Most metals' empty p shells aren't projected on, so their neighbours' counts and shares take in part of that weight."]}, "run_times": {"this_property": ["Our DFT code, r²SCAN+rVV10 single point with density of states (8 atoms, 96 k-points, 768-point k-mesh for the density of states): 29 s on 16 vCPUs (Intel Xeon)."]}}